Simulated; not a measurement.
{"title": "an adsorbed PtCl taking Cl from the terrace, and leaving as PtCl₂, on Pt(111) with 4 Cl on the cell's terrace", "sort": "a metal adatom's uptake of a ligand, and its desorption", "process": "chemical etching, by neutral molecules or atoms in a vacuum, with no ions, light or solvent", "equation": "*PtCl + *Cl → PtCl₂(g)", "notation": "A star marks an atom or group that is bound to the metal, and (g) one molecule in the gas. The adatom is written with every ligand that touches it, whether or not that also touches the terrace.", "surface": "Pt(111), with one Pt adatom as *PtCl, and 4 further Cl on the terrace in each cell (3.7 per nm²). A learned potential relaxed 240 arrangements, and DFT 3 of the lowest that have just those ligands on the adatom, a further Cl near it and a whole terrace. The lowest that kept those ligands and the terrace in DFT began the search for paths. But the energies count from a form that r²SCAN+rVV10 puts about 0.14 eV lower. It came from a later check, which compared the minima that DFT had already met with any new ones that a learned potential proposed and DFT relaxed, with the further Cl at any distance. Another may be lower still.", "series": [{"series": "A metal's adatom takes a ligand from the terrace and desorbs (the element that it takes: Cl; the atoms of that element that it already has: 1; its other ligands, which are O atoms: 0; the atoms of that element on the cell's terrace: 4)", "what_changes": "the metal and its face", "here": "Pt on Pt(111)"}, {"series": "A metal's adatom takes a ligand from the terrace and desorbs (the metal and its face: Pt on Pt(111); the atoms of that element that it already has: 1; its other ligands, which are O atoms: 0; the atoms of that element on the cell's terrace: 4)", "what_changes": "the element that it takes", "here": "Cl"}, {"series": "A metal's adatom takes a ligand from the terrace and desorbs (the metal and its face: Pt on Pt(111); the element that it takes: Cl; its other ligands, which are O atoms: 0; the atoms of that element on the cell's terrace: 4)", "what_changes": "the atoms of that element that it already has", "here": 1}, {"series": "A metal's adatom takes a ligand from the terrace and desorbs (the metal and its face: Pt on Pt(111); the element that it takes: Cl; the atoms of that element that it already has: 1; its other ligands, which are O atoms: 0)", "what_changes": "the atoms of that element on the cell's terrace", "here": 4}], "method": {"slab": "The slab was cut from the bulk crystal, with 4 atomic layers. The lowest 2 are held at the bulk's places. For this record DFT relaxed all but the 32 held atoms of the slab's 70 (Pt₆₅Cl₅), in a periodic cell of 11.10 by 11.10 Å at 120° (1.07 nm²) that is 22.5 Å high.", "dft": "Plane-wave PAW DFT, with a cutoff of 570 eV (around which the plane waves fade out), a 3×3 mesh of k-points centred on Γ, Gaussian smearing of 0.2 eV and a dipole correction. Each gas is one molecule in a box, at the same cutoff. Structures were converged on r²SCAN+rVV10's own forces, to 0.03 eV/Å unless a doubt says otherwise, by our optimiser, in which a learned potential only chooses the next point. Each energy is then a single point with a search for lower electronic states, magnetic ones included. The values in rev-vdW-DF2 and RPBE are such single points on r²SCAN+rVV10's structures, and not those methods' own minima or saddles. RPBE has no dispersion term, so can put a state that dispersion binds, as it does a large adsorbed molecule, far too high.", "search": "Paths were searched with the potential PET-MAD (PET-MAD-S 1.6, learned from r²SCAN without spin), with D3(BJ) added. From 2 choices of reacting atoms it relaxed 378 poses with the bonds half made, tried to climb from 4 of them to saddles, and drove the bonds from 40 other starts, and found 40 paths, repeats included. The choices were of these sorts: with Cl pulled along the terrace; with Cl pulled off the terrace. 6 of the lowest paths were then tried in DFT. Each saddle has a negative curvature in DFT, and was followed down on both sides. A lower path, or another reaction altogether, may exist. Beside those counts, a second search from 45 new starts, with another learned potential, offered DFT three further paths. DFT's choice at that stage came from it. The path from those searches leaves out a move of over 1 Å on the terrace. So a learned potential tried 260 hops, turns and uptakes, in search of a whole route, with any minima that the terrace's symmetry or an exchange of like atoms relates taken as one. DFT sized 1 route, by a few steps of relaxation at new minima, and across the proposed modes of new saddles. The record gives the best that DFT then followed, with each saddle converged and followed down on both sides. Not every saddle's vibrations were calculated, and at those without, only a few directions were tested for a second negative curvature.", "zero_point_terms": "They are harmonic, from the vibrations of 9 atoms at and around the reacting bonds, with all the others held.", "warnings": "The optimiser's points go through the program's interface for dynamics, which can warn of a trajectory's energy whenever the search jumps to an unrelated structure. A real change of electronic state at a given structure shows against its single point, and is then listed as a doubt."}, "known_errors": ["This sort of step hasn't been checked against measurements. In a related check of 14 measured bonds of H, O, Cl and I atoms to metals, r²SCAN+rVV10 overbound by a mean 12% (28% in the four with a halogen), where RPBE erred by 5%.", "In 25 such steps whose site and path were searched again, from other seeds and harder, the barrier moved by a mean 0.09 eV (16%). It fell by 0.1 to 0.2 eV in four, and rose by 0.1 to 0.5 eV in six. ", "Energies are electronic ones, extrapolated to no smearing, with no zero-point, thermal or entropy terms and no spin–orbit coupling. They hold for this slab and coverage, and the slab's size wasn't varied for this case.", "The adatom stands for one that a step edge, an ion or earlier etching has supplied, and the cost of making it isn't included. Real metals often etch through a thicker reacted layer, or as dimers and trimers, which weren't calculated."], "doubts": ["The leaving molecule has an open shell, for which semilocal DFT without spin–orbit coupling is less sure. That bears only on the energies to the gas.", "Some of these results are doubtful; see the notes after them."], "reacting_bonds": {"mechanism_searched": "The adatom binds one more Cl, which may also stay bound to the terrace. The path ends at the adsorbed PtCl₂, if that has a minimum, and the desorption is then given only as an energy.", "bonds_to_form": ["Pt65–Cl67"], "bonds_free_to_break_or_stay": ["Pt58–Cl67", "Pt59–Cl67"]}, "outcome": "Three saddles were found on the path. The step's largest rise is from the path's end to the products apart. The barrier's saddle is that of the approach across the terrace, with the new bond's atoms still 4.0 Å apart. At the path's end the new ligand is on 1 terrace atom.", "values": [{"quantity": "barrier", "definition": "The energy of saddle 3 less that of the surface before the step. It's the path's largest rise from a minimum to a later saddle.", "eV": {"r²SCAN+rVV10": 0.11, "rev-vdW-DF2": 0.1, "RPBE": 0.1}, "agreement": "The slab's 2 methods with dispersion span 0.01 eV, or 9% of r²SCAN+rVV10's value.", "zero_point_term_to_add_eV": {"r²SCAN+rVV10": -0.01}}, {"quantity": "reverse barrier", "definition": "The energy of saddle 3 less that of the path's end. It's the largest such rise on the way back from the path's end, from a minimum that has the new bond, and before any clearly lower one that lacks it.", "eV": {"r²SCAN+rVV10": 0.13, "rev-vdW-DF2": 0.12, "RPBE": 0.1}, "agreement": "The slab's 2 methods with dispersion span 0.01 eV, or 8% of r²SCAN+rVV10's value.", "zero_point_term_to_add_eV": {"r²SCAN+rVV10": -0.01}}, {"quantity": "largest rise", "definition": "Each method's own largest rise from one state to a later one, between the reactants and the products, among the states that it calculated. In r²SCAN+rVV10 it's from the path's end to the products apart.", "eV": {"r²SCAN+rVV10": 3.21, "rev-vdW-DF2": 2.94, "RPBE": 1.66}, "agreement": "The slab's 2 methods with dispersion span 0.27 eV, or 8% of r²SCAN+rVV10's value.", "zero_point_term_to_add_eV": {"r²SCAN+rVV10": -0.02}}, {"quantity": "reaction energy", "definition": "The energy of the products apart less that of the surface before the step. It's negative where the step releases energy. The surface after is the lowest of 3 relaxed forms.", "eV": {"r²SCAN+rVV10": 3.19, "rev-vdW-DF2": 2.92, "RPBE": 1.66}, "agreement": "The slab's 2 methods with dispersion agree on the sign, and span 0.27 eV, or 8% of r²SCAN+rVV10's value. RPBE, without dispersion, has the same sign as r²SCAN+rVV10.", "zero_point_term_to_add_eV": {"r²SCAN+rVV10": -0.02}}, {"quantity": "reaction energy before anything leaves", "definition": "The energy of the path's end less that of the surface before the step. The path's end may not be the adsorbed product's lowest form.", "eV": {"r²SCAN+rVV10": -0.02, "rev-vdW-DF2": -0.02, "RPBE": 0.0}, "agreement": "The slab's 2 methods with dispersion agree on the sign, and span 0.00 eV.", "zero_point_term_to_add_eV": {"r²SCAN+rVV10": 0.0}}, {"quantity": "desorption energy of what leaves", "definition": "The energy of the products apart less that of the path's end. It includes the surface's relaxation afterwards, and no barrier to it was searched for. The path's end may not be the adsorbed product's lowest form.", "eV": {"r²SCAN+rVV10": 3.21, "rev-vdW-DF2": 2.94, "RPBE": 1.66}, "agreement": "The slab's 2 methods with dispersion agree on the sign, and span 0.27 eV, or 8% of r²SCAN+rVV10's value. RPBE, without dispersion, has the same sign as r²SCAN+rVV10.", "zero_point_term_to_add_eV": {"r²SCAN+rVV10": -0.02}}, {"quantity": "reaction energy to the lowest adsorbed product found", "definition": "The energy of the lowest adsorbed product of a separate search, to which no path is given, less that of the surface before the step. In it the adatom is on 2 terrace atoms, and has Cl at 2.26 Å (on 1 terrace atom) and Cl at 2.27 Å (on 1 terrace atom).", "eV": {"r²SCAN+rVV10": -0.39, "rev-vdW-DF2": -0.34, "RPBE": -0.12}, "agreement": "The slab's 2 methods with dispersion agree on the sign, and span 0.05 eV, or 13% of r²SCAN+rVV10's value. RPBE, without dispersion, has the same sign as r²SCAN+rVV10."}, {"quantity": "desorption energy from the lowest adsorbed product found", "definition": "The energy of the products apart less that of this adsorbed product. No barrier to it was searched for.", "eV": {"r²SCAN+rVV10": 3.57, "rev-vdW-DF2": 3.25, "RPBE": 1.78}, "agreement": "The slab's 2 methods with dispersion agree on the sign, and span 0.32 eV, or 9% of r²SCAN+rVV10's value. RPBE, without dispersion, has the same sign as r²SCAN+rVV10."}], "rate_constants": {"about": "log₁₀ of rates in s⁻¹ over one saddle at one site, by harmonic transition-state theory. Each takes its method's energies, and r²SCAN+rVV10's quantum vibrations of the atoms that the zero-point terms cover, with those under 50 cm⁻¹ raised to that. The spread is that of the methods with dispersion. It isn't the whole error, since tunnelling, other paths, anharmonic motion and the other atoms' entropy are left out. None is given where a barrier is too low for the theory, or from a molecule that the method binds by under 3kT. They haven't been checked against measurements, and aren't rates of growth or etching.", "tables": [{"of": "From the surface before the step over saddle 3. The products lie above this saddle, so the whole step can be far slower.", "rates": [{"celsius": 25, "log10_per_second": {"r²SCAN+rVV10": 10.8, "rev-vdW-DF2": 11.0, "RPBE": 11.0}, "spread_in_decades": 0.2}, {"celsius": 250, "log10_per_second": {"r²SCAN+rVV10": 11.6, "rev-vdW-DF2": 11.7, "RPBE": 11.7}, "spread_in_decades": 0.1}, {"celsius": 600, "log10_per_second": {"r²SCAN+rVV10": 12.0, "rev-vdW-DF2": 12.1, "RPBE": 12.1}, "spread_in_decades": 0.1}]}, {"of": "Backwards from the path's end over saddle 3.", "rates": [{"celsius": 25, "log10_per_second": {"r²SCAN+rVV10": 10.5, "rev-vdW-DF2": 10.6, "RPBE": 11.0}, "spread_in_decades": 0.1}, {"celsius": 250, "log10_per_second": {"r²SCAN+rVV10": 11.4, "rev-vdW-DF2": 11.5, "RPBE": 11.7}, "spread_in_decades": 0.1}, {"celsius": 600, "log10_per_second": {"r²SCAN+rVV10": 11.9, "rev-vdW-DF2": 12.0, "RPBE": 12.1}, "spread_in_decades": 0.1}]}]}, "notes": ["Where two minima follow each other on the path, the saddle between them wasn't located. They can differ in conformation or in bonding.", "In the surface after the step the other adsorbed Cl atoms are in the lowest arrangement that was relaxed for this record, so the energies to the gas include their rearranging."], "states": {"about": "All of these are r²SCAN+rVV10's, unless a key names another method. An atom's number is its place in the cell, and a bonded neighbour is any atom within about 1.3 times the sum of the covalent radii, which at a saddle can be a mere contact. Energies count from the surface before the step, with any arriving gas far away. An imaginary wavenumber is from DFT's curvature along a direction that the optimiser's model gave, so its size is a lower limit. Atoms' moments are Hirshfeld's. Where a molecule has no bound empty level, its LUMO is a state of its box. A d band's centre is taken from 10 eV below the Fermi level to 5 eV above. The dipole is the whole cell's, and is positive where its positive end is on top.", "in_order": [{"state": "the surface before the step", "is": "a minimum", "energy_eV": 0.0, "lengths_Å": {"Pt65–Cl67": 4.83, "Pt58–Cl67": 2.45, "Pt59–Cl67": 2.51}, "bonded_neighbours_Å": {"Pt58": "Cl67 2.45, 9 Pt at 2.67 to 2.94", "Pt59": "Cl67 2.51, 9 Pt at 2.67 to 2.94", "Pt65": "Cl66 2.19, Pt56 2.54, Pt57 2.55, Pt53 2.55", "Cl67": "Pt58 2.45, Pt63 2.51, Pt59 2.51"}, "bader_charges_e": {"Pt58": 0.09, "Pt59": 0.09, "Pt65": 0.22, "Cl67": -0.31}, "work_function_eV": 6.01, "d_band_centres_from_the_fermi_level_eV": {"Pt58": -2.71, "Pt59": -2.73, "Pt65": -2.29}, "dipole_e_Å": -0.11}, {"state": "the path's start", "is": "a minimum", "energy_eV": 0.0, "lengths_Å": {"Pt65–Cl67": 4.83, "Pt58–Cl67": 2.45, "Pt59–Cl67": 2.51}}, {"state": "saddle 1", "is": "a saddle", "energy_eV": 0.06, "lengths_Å": {"Pt65–Cl67": 4.8, "Pt58–Cl67": 2.44, "Pt59–Cl67": 2.47}, "angles_deg": {"Pt58–Cl67–Pt65": 50, "Pt59–Cl67–Pt65": 114}, "imaginary_wavenumber_per_cm": 59, "bonded_neighbours_Å": {"Pt58": "Cl67 2.44, 9 Pt at 2.67 to 2.93", "Pt59": "Cl67 2.47, 9 Pt at 2.67 to 2.93", "Pt65": "Cl66 2.19, Pt56 2.54, Pt53 2.55, Pt57 2.55", "Cl67": "Pt58 2.44, Pt59 2.47, Pt63 2.55"}, "bader_charges_e": {"Pt58": 0.09, "Pt59": 0.1, "Pt65": 0.23, "Cl67": -0.31}, "work_function_eV": 6.1, "dipole_e_Å": -0.16}, {"state": "intermediate 1", "is": "a minimum", "energy_eV": 0.0, "lengths_Å": {"Pt65–Cl67": 4.8, "Pt58–Cl67": 2.44, "Pt59–Cl67": 2.45}, "other_bonds_since_the_reactants": "Pt54–Cl68 parted"}, {"state": "saddle 2", "is": "a saddle", "energy_eV": 0.07, "lengths_Å": {"Pt65–Cl67": 4.47, "Pt58–Cl67": 2.43, "Pt59–Cl67": 2.4}, "angles_deg": {"Pt58–Cl67–Pt65": 57, "Pt59–Cl67–Pt65": 124}, "imaginary_wavenumber_per_cm": 54, "bonded_neighbours_Å": {"Pt58": "Cl67 2.43, 9 Pt at 2.70 to 2.89", "Pt59": "Cl67 2.40, 9 Pt at 2.69 to 2.87", "Pt65": "Cl66 2.19, Pt57 2.54, Pt56 2.54, Pt53 2.56", "Cl67": "Pt59 2.40, Pt58 2.43"}, "bader_charges_e": {"Pt58": 0.1, "Pt59": 0.13, "Pt65": 0.23, "Cl67": -0.31}, "work_function_eV": 6.09, "dipole_e_Å": -0.16, "other_bonds_since_the_reactants": "Pt63–Cl70 formed, and Pt54–Cl68 and Pt63–Cl67 parted"}, {"state": "intermediate 2", "is": "a minimum", "energy_eV": 0.01, "lengths_Å": {"Pt65–Cl67": 4.48, "Pt58–Cl67": 2.45, "Pt59–Cl67": 2.4}, "other_bonds_since_the_reactants": "Pt50–Cl68 and Pt63–Cl70 formed, and Pt54–Cl68 and Pt63–Cl67 parted"}, {"state": "saddle 3", "is": "a saddle", "energy_eV": 0.11, "lengths_Å": {"Pt65–Cl67": 3.96, "Pt58–Cl67": 2.33, "Pt59–Cl67": 2.89}, "angles_deg": {"Pt58–Cl67–Pt65": 69, "Pt59–Cl67–Pt65": 127}, "imaginary_wavenumber_per_cm": 66, "bonded_neighbours_Å": {"Pt58": "Cl67 2.33, 9 Pt at 2.72 to 2.85", "Pt59": "9 Pt at 2.68 to 2.84", "Pt65": "Cl66 2.19, Pt56 2.54, Pt57 2.55, Pt53 2.55", "Cl67": "Pt58 2.33"}, "bader_charges_e": {"Pt58": 0.14, "Pt59": 0.06, "Pt65": 0.23, "Cl67": -0.36}, "work_function_eV": 6.08, "dipole_e_Å": -0.15, "other_bonds_since_the_reactants": "Pt50–Cl68 and Pt63–Cl70 formed, and Pt54–Cl68 and Pt63–Cl67 parted"}, {"state": "intermediate 3", "is": "a minimum", "energy_eV": 0.05, "lengths_Å": {"Pt65–Cl67": 3.22, "Pt58–Cl67": 2.3, "Pt59–Cl67": 3.6}, "other_bonds_since_the_reactants": "Pt50–Cl68 and Pt63–Cl70 formed, and Pt54–Cl68 and Pt63–Cl67 parted"}, {"state": "the path's end", "is": "a minimum", "energy_eV": -0.02, "lengths_Å": {"Pt65–Cl67": 2.41, "Pt58–Cl67": 2.43, "Pt59–Cl67": 4.08}, "bonded_neighbours_Å": {"Pt58": "Cl67 2.43, 9 Pt at 2.72 to 2.88", "Pt59": "9 Pt at 2.68 to 2.82", "Pt65": "Cl66 2.24, Cl67 2.41, Pt57 2.54, Pt53 2.54, Pt56 2.61", "Cl67": "Pt65 2.41, Pt58 2.43"}, "bader_charges_e": {"Pt58": 0.12, "Pt59": -0.01, "Pt65": 0.39, "Cl67": -0.31}, "work_function_eV": 6.16, "dipole_e_Å": -0.2, "other_bonds_since_the_reactants": "Pt50–Cl68 and Pt63–Cl70 formed, and Pt54–Cl68 and Pt63–Cl67 parted"}, {"state": "the surface after the step", "is": "a minimum", "bonded_neighbours_Å": {"Pt58": "9 Pt at 2.67 to 2.82", "Pt59": "9 Pt at 2.68 to 2.81"}, "bader_charges_e": {"Pt58": -0.02, "Pt59": -0.03}, "work_function_eV": 5.57, "dipole_e_Å": 0.15}, {"state": "the leaving gas", "is": "a molecule of PtCl₂", "lengths_Å": {"Pt65–Cl67": 2.15}, "bonded_neighbours_Å": {"Pt65": "Cl66 2.15, Cl67 2.15", "Cl67": "Pt65 2.15"}, "bader_charges_e": {"Pt65": 0.57, "Cl67": -0.29}, "moments_muB": {"molecule": 2.0, "Pt65": 1.16, "Cl66": 0.42, "Cl67": 0.42}, "homo_lumo_gap_eV": {"r²SCAN+rVV10": 1.53}}]}, "structures": {"about": "Positions in Å of the reacting groups and the atoms that hold them, with the vacuum along +z. The minima and saddles are r²SCAN+rVV10's. The slab is periodic in its plane, so two bonded atoms may be printed a cell apart.", "the path's start": "Pt53 2.77 6.35 12.86; Pt56 4.17 3.95 12.86; Pt57 5.56 6.35 12.86; Pt58 4.17 8.70 12.78; Pt59 2.71 11.25 12.73; Pt63 5.62 11.25 12.73; Pt65 4.17 5.54 14.84; Cl66 4.17 5.50 17.03; Cl67 4.17 10.37 14.57", "saddle 1": "Pt53 2.77 6.37 12.85; Pt56 4.18 3.96 12.85; Pt57 5.57 6.36 12.86; Pt58 4.17 8.70 12.78; Pt59 2.71 11.24 12.75; Pt63 5.63 11.25 12.73; Pt65 4.16 5.56 14.83; Cl66 4.12 5.51 17.02; Cl67 4.11 10.36 14.58", "saddle 2": "Pt53 2.73 6.37 12.84; Pt56 4.17 3.97 12.82; Pt57 5.53 6.36 12.85; Pt58 4.11 8.71 12.81; Pt59 2.69 11.19 12.88; Pt63 5.51 11.24 12.72; Pt65 4.13 5.55 14.82; Cl66 4.13 5.54 17.01; Cl67 3.48 9.97 14.80", "saddle 3": "Pt53 2.79 6.38 12.82; Pt56 4.21 3.96 12.81; Pt57 5.56 6.36 12.87; Pt58 4.15 8.76 12.83; Pt59 2.76 11.19 12.84; Pt63 5.51 11.24 12.75; Pt65 4.13 5.51 14.81; Cl66 4.01 5.30 16.99; Cl67 3.59 9.44 14.99", "the path's end": "Pt53 2.78 6.42 12.73; Pt56 4.21 4.01 12.92; Pt57 5.58 6.39 12.76; Pt58 4.16 8.80 12.90; Pt59 2.78 11.20 12.85; Pt63 5.50 11.24 12.80; Pt65 4.15 5.83 14.78; Cl66 4.05 4.91 16.82; Cl67 4.11 8.20 15.26"}, "notes_on_the_results": {"doubts": ["The program warned of the electronic state or energy of the lowest adsorbed product (unconfirmed nonmagnetic state).", "By intermediate 2, Pt50–Cl68 formed too. The equation doesn't show that, and the energies include it.", "The program warned of the electronic state or energy of the surface before the step (unconfirmed nonmagnetic state).", "The program warned of the electronic state or energy of the surface after the step (unconfirmed nonmagnetic state).", "The program warned of the electronic state or energy of the path's start (unconfirmed nonmagnetic state).", "The program warned of the electronic state or energy of saddle 1 (unconfirmed nonmagnetic state).", "The program warned of the electronic state or energy of intermediate 1 (unconfirmed nonmagnetic state).", "The program warned of the electronic state or energy of saddle 2 (unconfirmed nonmagnetic state).", "The program warned of the electronic state or energy of intermediate 2 (unconfirmed nonmagnetic state).", "The program warned of the electronic state or energy of saddle 3 (unconfirmed nonmagnetic state).", "The program warned of the electronic state or energy of intermediate 3 (unconfirmed nonmagnetic state).", "The program warned of the electronic state or energy of the path's end (unconfirmed nonmagnetic state)."]}, "run_times": ["search for an adatom's site with the learned potential PET-MAD and D3(BJ), 2 runs (70 atoms): 546 to 626 s each on 16 vCPUs (AMD EPYC).", "r²SCAN+rVV10 relaxation, with the learned potential PET-MAD choosing the steps, 13 runs (67 to 70 atoms): 115 to 648 s each on 16 vCPUs (AMD EPYC, AMD EPYC 9755, Intel Xeon, Intel Xeon 6975P-C).", "r²SCAN+rVV10 single point, with a search for lower electronic states, 22 runs (67 to 70 atoms): 1,505 to 6,120 s each on 16 vCPUs (AMD EPYC, AMD EPYC 9755, AMD EPYC 9R45, Intel Xeon, Intel Xeon 6975P-C, Intel Xeon Platinum 8259CL).", "r²SCAN+rVV10 relaxations of a molecule in the DFT code, from several shapes and spins (3 atoms): 862 s on 8 vCPUs (AMD EPYC).", "starts for a second search with the learned potential PET-MAD and D3(BJ), 2 runs (70 atoms): 234 to 466 s each on 8 vCPUs (AMD EPYC, Intel Xeon).", "searches for saddles and their ends with a learned potential, and not DFT, 7 runs (70 atoms): 64 to 91 s each on one shared H100.", "single points on a second search's paths with the learned potential PET-MAD and D3(BJ), 2 runs (70 atoms): 46 to 51 s each on 4 vCPUs (AMD EPYC, Intel Xeon).", "search for the step's paths with the learned potential PET-MAD and D3(BJ), 2 runs (70 atoms): 1,289 to 1,900 s each on 16 vCPUs (AMD EPYC).", "r²SCAN+rVV10 search for saddles and their ends in the DFT code, with the learned potential PET-MAD choosing the steps, 2 runs (70 atoms): 9,680 to 10,571 s each on 16 vCPUs (Intel Xeon, Intel Xeon Platinum 8488C).", "relaxations with the learned potential PET-MAD and D3(BJ) (67 atoms): 280 s on 8 vCPUs (AMD EPYC).", "r²SCAN+rVV10 relaxation of a molecule in the DFT code, with the learned potential PET-MAD choosing the steps, 2 runs (3 atoms): 31 to 37 s each on 8 vCPUs (AMD EPYC).", "r²SCAN+rVV10 single point of a molecule in the DFT code, with a search for lower electronic states, 2 runs (3 atoms): 28 to 89 s each on 8 vCPUs (AMD EPYC, Intel Xeon).", "rev-vdW-DF2 single point of a molecule in the DFT code, with a search for lower electronic states (3 atoms): 53 s on 8 vCPUs (AMD EPYC).", "RPBE single point of a molecule in the DFT code, with a search for lower electronic states (3 atoms): 25 s on 8 vCPUs (AMD EPYC).", "rev-vdW-DF2 single point, with a search for lower electronic states, 2 runs (70 atoms): 696 to 864 s each on 16 vCPUs (AMD EPYC 9755, Intel Xeon Platinum 8488C).", "RPBE single point, with a search for lower electronic states, 2 runs (70 atoms): 593 to 651 s each on 16 vCPUs (AMD EPYC 9755, Intel Xeon 6975P-C).", "rev-vdW-DF2 single points on 3 structures in the DFT code, with a search for lower electronic states (70 atoms): 976 s on 16 vCPUs (AMD EPYC).", "RPBE single points on 3 structures in the DFT code, with a search for lower electronic states (70 atoms): 2,244 s on 16 vCPUs (Intel Xeon).", "r²SCAN+rVV10 force constants by finite differences in the DFT code, 7 runs (67 to 70 atoms): 1,683 to 4,016 s each on 16 vCPUs (AMD EPYC, AMD EPYC 9755, Intel Xeon).", "r²SCAN+rVV10 force constants by finite differences in the DFT code (3 atoms): 181 s on 8 vCPUs (AMD EPYC).", "relaxations with a learned potential, and not DFT (70 atoms): 1 s on one shared H100.", "r²SCAN+rVV10 rough relaxation of a proposed saddle across its mode in the DFT code, with the learned potential PET-MAD choosing the steps, 2 runs (70 atoms): 225 to 338 s each on 16 vCPUs (AMD EPYC 9755).", "r²SCAN+rVV10 rough relaxation of a proposed minimum in the DFT code, with the learned potential PET-MAD choosing the steps (70 atoms): 281 s on 16 vCPUs (AMD EPYC 9755).", "rev-vdW-DF2 single points on 5 structures in the DFT code, with a search for lower electronic states (70 atoms): 3,776 s on 16 vCPUs (AMD EPYC 9755).", "RPBE single points on 5 structures in the DFT code, with a search for lower electronic states (70 atoms): 3,017 s on 16 vCPUs (Intel Xeon 6975P-C)."]}